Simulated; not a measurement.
{"material": "amorphous P₁₁Si₇Se₈₂", "family": "infrared chalcogenide glasses", "design": {"base": "Se", "second": "P", "second_percent": 11, "third": "Si", "third_percent": 7, "fourth": null, "fourth_percent": 0}, "nominal_atomic_percent": {"P": 11.0, "Se": 82.0, "Si": 7.0}, "method": "One cell of this glass, which learned potentials quenched from the melt and DFT then relaxed. One cell's values scatter about the glass's. The melts were cooled under a load, which was chosen to bring six trial glasses near their measured densities. So fast a quench leaves more disorder than a real glass has, and the composition may really crystallise or unmix. VASP then calculated the cells in r²SCAN+rVV10 at one k-point, without spin. A cell counts as relaxed if no force is over 0.15 eV/Å. A learned potential proposes how the ions follow a strain or a field, and directions in which it slides are pinned. That can leave one cell's modulus a fifth too high. The moduli are Voigt's averages, an upper bound. Neighbours are counted within 0.4 Å of the sum of their covalent radii but not across four-membered rings, and their means are over the atoms. The mean bond length averages each kind of bond's median. The formation energy is from the elements' crystals and molecules, whose runs had their own cutoff and k-meshes, with no correction. The electrons' responses are plain r²SCAN's. The spectrum is of independent electrons on a finer mesh, with the empty bands raised by HSE06's shift. Tauc's line is fitted where α is 100,000 to 400,000 per cm. The index is at 1550 nm, from that spectrum alone. The index leaves out the defects' absorption, below the Tauc gap or under 0.25 eV in r²SCAN. A nearly gapless cell's index can be a fifth from the others'.", "check_against_measurements": {"summary": "Against measurements on chalcogenide films and glasses, this method's mean error, and its root-mean-square error in a change, were: density 3% low and 4% (32 cases, and 1 with no value); Young's modulus 14% low and 20% (32 cases); index 7% high and 11% (18 cases); dielectric constant κ 4% high and 24% (8 cases, and 2 with no value); Tauc gap 22% low and 29% (27 cases). Over amorphous materials of all sorts, they were 1% high and 2% for 50 bond lengths, and 1% high and 13% for 53 coordination numbers. Between like materials the Tauc gap did no better than predicting no change. There were too few cases to judge dielectric constant κ. No formation energy or thermal conductivity was compared.", "properties": {"density": {"bar": "met", "least_change_taken_as_resolved": "10%"}, "Young's modulus": {"bar": "missed, with an error in a change of 20%, against a bar of 13% and 44% for predicting no change", "least_change_taken_as_resolved": "22%"}, "refractive index": {"bar": "missed, with an error in a change of 11%, against a bar of 3.5% and 22% for predicting no change", "least_change_taken_as_resolved": "13%"}, "mean bond length": {"bar": "missed, with an error in a change of 2.7% among films, against a bar of 2% and 22% for predicting no change", "least_change_taken_as_resolved": "4%"}, "mean coordination number": {"bar": "missed, with an error in a change of 13% (15% among films), against a bar of 10% and 69% for predicting no change", "least_change_taken_as_resolved": "17%"}}, "failed": {"Tauc gap, between like materials": "an error in a change of 29%, against a bar of 9% and 24% for predicting no change"}}, "atoms_in_the_cell": {"P": 10, "Se": 80, "Si": 7}, "density_g_per_cm3": 3.867, "youngs_modulus_gpa": 13.34, "mean_coordination": 2.247, "mean_bond_length_angstrom": 2.326, "formation_energy_ev_per_atom": -0.035, "static_dielectric_constant": 7.703, "refractive_index": 2.508, "tauc_gap_ev": 1.675, "bulk_modulus_gpa": 10.62, "shear_modulus_gpa": 5.168, "electronic_dielectric_constant": 6.216, "hse06_gap_between_levels_at_gamma_ev": 1.836, "failures": [], "structure_from_the_learned_potential": {"cubic_cell_side_angstrom": 14.231, "positions_angstrom": {"P": [[6.931, 2.58, 10.66], [3.423, 5.738, 7.95], [2.571, 7.663, 2.68], [5.113, 5.34, 10.883], [8.007, 3.509, 7.385], [12.879, 4.325, 12.487], [8.947, 13.652, 5.103], [9.513, 6.413, 8.437], [3.493, 9.391, 13.481], [4.127, 1.385, 4.482]], "Se": [[7.522, 8.153, 5.062], [2.025, 10.19, 11.879], [2.023, 10.151, 5.303], [2.576, 14.165, 12.918], [9.639, 8.658, 8.39], [12.944, 13.114, 12.043], [6.559, 0.321, 10.733], [3.04, 1.697, 1.121], [11.724, 7.432, 11.249], [3.014, 2.918, 3.183], [0.316, 11.196, 8.904], [1.436, 0.779, 9.474], [7.99, 11.313, 10.261], [9.116, 11.368, 4.57], [3.825, 7.266, 11.085], [0.038, 10.247, 13.171], [9.996, 8.864, 2.03], [11.671, 9.018, 0.429], [5.35, 1.164, 1.147], [0.135, 12.838, 7.17], [11.666, 2.913, 2.954], [6.823, 11.207, 7.322], [0.124, 13.015, 3.675], [2.508, 11.3, 1.821], [5.001, 0.142, 8.961], [0.516, 13.914, 14.174], [3.363, 11.353, 8.106], [11.763, 5.309, 14.173], [0.102, 4.437, 6.736], [8.324, 0.128, 1.768], [10.225, 5.071, 5.338], [3.319, 4.372, 9.793], [11.211, 13.902, 4.965], [7.104, 11.998, 13.525], [12.309, 1.165, 11.69], [8.859, 2.769, 9.387], [11.369, 13.417, 7.367], [2.256, 7.696, 8.417], [10.251, 5.76, 10.514], [0.155, 7.535, 7.399], [0.559, 7.065, 3.695], [13.005, 4.437, 1.786], [8.984, 13.769, 7.385], [2.646, 5.832, 1.331], [7.819, 6.355, 13.088], [11.388, 12.511, 10.251], [8.095, 8.973, 10.193], [8.057, 12.03, 1.398], [12.394, 10.548, 9.432], [13.556, 1.808, 9.101], [8.014, 2.601, 12.683], [13.164, 11.632, 2.08], [3.79, 12.603, 10.029], [2.434, 4.611, 6.267], [9.531, 6.559, 2.292], [9.872, 2.922, 6.19], [4.213, 11.369, 0.182], [11.343, 6.182, 7.08], [9.102, 12.08, 12.158], [5.428, 6.145, 7.471], [0.892, 6.759, 14.174], [11.855, 0.758, 1.997], [10.132, 0.739, 0.414], [13.849, 2.17, 6.743], [5.135, 9.057, 11.927], [6.82, 4.369, 1.61], [5.504, 3.011, 5.177], [6.224, 8.289, 1.385], [5.12, 14.122, 3.111], [0.714, 5.393, 12.325], [4.631, 4.272, 12.875], [2.218, 1.726, 11.459], [5.293, 10.626, 3.943], [6.625, 1.739, 6.87], [5.038, 9.739, 7.889], [12.715, 9.915, 5.283], [4.12, 6.931, 4.246], [10.575, 9.062, 12.535], [3.22, 0.162, 5.924], [13.265, 2.375, 13.554]], "Si": [[5.758, 8.41, 3.626], [7.164, 10.408, 5.232], [0.368, 8.596, 5.364], [0.645, 11.715, 0.586], [6.808, 4.361, 13.558], [7.576, 6.48, 1.123], [0.15, 11.456, 5.347]]}}, "structure_relaxed_by_dft": {"cubic_cell_side_angstrom": 14.31, "positions_angstrom": {"P": [[6.716, 2.465, 10.571], [3.541, 5.382, 7.76], [2.581, 7.601, 2.944], [4.756, 5.577, 10.898], [8.197, 3.516, 7.379], [13.056, 4.639, 12.332], [8.555, 13.236, 5.304], [9.646, 6.624, 8.531], [3.328, 9.47, 13.638], [4.341, 1.154, 4.416]], "Se": [[7.587, 7.84, 5.077], [1.888, 10.425, 12.109], [1.976, 10.206, 5.249], [2.606, 14.067, 12.945], [9.643, 8.876, 8.495], [12.672, 13.653, 12.163], [6.765, 0.205, 10.336], [3.402, 1.71, 1.027], [11.802, 7.807, 11.307], [3.363, 2.82, 3.13], [0.088, 11.347, 9.111], [1.334, 0.806, 9.643], [7.937, 11.46, 10.45], [9.173, 11.078, 4.693], [3.553, 7.534, 11.032], [14.142, 10.578, 13.296], [10.072, 8.581, 2.141], [11.769, 8.872, 0.571], [5.621, 0.932, 1.153], [0.415, 12.886, 7.349], [11.807, 3.137, 2.877], [6.966, 11.054, 7.365], [14.083, 13.141, 3.931], [2.303, 11.226, 1.897], [5.071, 0.094, 8.684], [0.641, 14.175, 0.095], [3.376, 11.282, 8.089], [11.731, 5.219, 14.073], [0.361, 4.265, 6.3], [8.52, 14.186, 2.172], [10.691, 5.092, 5.59], [2.917, 4.662, 9.858], [10.433, 14.166, 4.404], [7.33, 12.055, 13.796], [11.87, 1.504, 12.508], [8.725, 3.043, 9.573], [11.582, 13.709, 6.54], [2.871, 7.501, 7.443], [10.366, 6.049, 10.631], [0.544, 7.759, 7.778], [0.669, 6.943, 4.107], [13.043, 4.726, 1.678], [9.398, 13.496, 7.444], [2.494, 5.945, 1.409], [7.662, 6.304, 12.996], [11.469, 13.414, 10.072], [8.192, 9.136, 10.397], [8.362, 11.869, 1.542], [12.091, 11.253, 9.473], [13.776, 2.32, 9.418], [7.633, 2.497, 12.688], [13.092, 11.815, 2.201], [3.639, 12.85, 9.818], [2.698, 3.916, 6.267], [9.466, 6.291, 2.131], [10.37, 3.085, 6.739], [4.106, 11.379, 0.376], [11.542, 6.546, 7.239], [9.137, 12.379, 12.23], [5.619, 5.589, 7.548], [0.622, 6.942, 0.243], [12.137, 1.054, 1.839], [10.157, 0.763, 0.639], [13.793, 2.25, 7.085], [4.876, 9.281, 11.96], [6.636, 4.321, 1.446], [5.853, 2.725, 4.98], [6.3, 8.278, 1.363], [5.125, 13.884, 3.011], [0.689, 5.912, 12.482], [4.345, 4.436, 12.863], [2.604, 1.556, 11.471], [5.343, 10.364, 4.074], [7.12, 1.598, 6.704], [5.184, 9.811, 8.276], [12.804, 9.911, 5.625], [4.291, 6.601, 4.123], [10.667, 9.221, 12.784], [3.312, 0.045, 5.88], [13.934, 2.652, 12.915]], "Si": [[5.858, 8.19, 3.61], [7.231, 10.084, 5.328], [0.399, 8.611, 5.658], [0.506, 11.963, 0.688], [6.549, 4.362, 13.475], [7.503, 6.389, 0.973], [0.114, 11.515, 5.518]]}}, "run_times": ["melt and quench on a learned NEP in LAMMPS, and an anneal on PET-MAD-S 1.6, 6 runs (97 to 104 atoms): 789 to 970 s each on 4 vCPUs (AMD EPYC, Intel Xeon).", "r²SCAN+rVV10 relaxation in VASP, 6 runs (97 to 104 atoms): 658 to 3,155 s each on 16 vCPUs (AMD EPYC, Intel Xeon).", "r²SCAN response to a field in VASP, 4 runs (97 to 104 atoms): 1,077 to 1,820 s each on 16 vCPUs (AMD EPYC, Intel Xeon).", "r²SCAN+rVV10 force constants in VASP, 4 runs (97 to 104 atoms): 521 to 812 s each on 16 vCPUs (AMD EPYC, Intel Xeon).", "r²SCAN+rVV10 elastic constants in VASP, 6 runs (97 to 104 atoms): 768 to 1,365 s each on 16 vCPUs (AMD EPYC, Intel Xeon).", "HSE06 levels in VASP, 4 runs (97 to 104 atoms): 197 to 277 s each on 16 vCPUs (AMD EPYC, Intel Xeon).", "r²SCAN optical spectrum in VASP, 4 runs (97 to 104 atoms): 399 to 633 s each on 16 vCPUs (AMD EPYC, Intel Xeon)."]}